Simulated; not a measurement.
{"formula": "Mg17CoAl11", "space_group": "Cm", "property": "orbital make-up of the electronic states", "method": {"name": "r²SCAN, with Löwdin's projections of the states", "program": "our DFT code", "known_error": "In our tests on 61 crystals, our DFT code and VASP agreed within 0.05 eV on a centre and 1 point on a share nine times in ten, but another choice of orbitals often changes a share by 10 to 60% of itself, and typically moves a centre by 0.1 eV, or by 0.3 for an early metal's d and 0.7 for a metal's p."}, "notes": ["Our DFT code projects the states on free atoms' orbitals, made orthogonal by Löwdin's method, and our own script averages over energy, so counts and shares are approximate.", "A shell's centre is the mean energy of the middle 80% of its filled states, over all its element's atoms, and its marks are the means around their 10% and 90% points. Its count includes its share of the bonds, so a formally empty shell has one too.", "Energies are from the Fermi level, and states are counted down to −12 eV, or −17 for Al 3p. A shell may have gaps between its marks, so its centre is a mean and needn't be a level. Weight in a distant band can pull a mark far out, and the centre too.", "Densities of states are of both spins, and are converged to about 5%, except beside narrow peaks and in dips. Those at the Fermi level are averaged over about 0.1 eV, so beside a steep edge they take in its tail.", "The remaining notes are on the crystal's structure and ground state.", "r²SCAN puts the magnetic metals Cr, Fe and Co too low in energy beside many of their compounds, so one that has been made can seem unstable, most of all where that element is among its competing phases.", "r²SCAN can give a metal moments that are too large, or that the real one lacks, and can choose the wrong order."], "caution": "Some of these results are doubtful; see the notes after them.", "structure": {"cell": {"a": 10.368, "b": 14.768, "c": 8.876, "beta": 124.94}, "sites": [["Mg", "2a", 0, 0, 0], ["Mg", "2a", 0.0013, 0, 0.365], ["Mg", "2a", 0.3225, 0, 0.0709], ["Mg", "2a", 0.3567, 0, 0.7048], ["Mg", "2a", 0.6203, 0, 0.6399], ["Mg", "4b", 0.0201, 0.3023, 0.6747], ["Mg", "4b", 0.0478, 0.3588, 0.3598], ["Mg", "4b", 0.2034, 0.2006, 0.0441], ["Mg", "4b", 0.3338, 0.3331, 0.369], ["Mg", "4b", 0.3439, 0.3454, 0.7464], ["Mg", "4b", 0.4437, 0.1575, 0.959], ["Co", "2a", 0.8368, 0, 0.5479], ["Al", "2a", 0.6523, 0, 0.2129], ["Al", "4b", 0.0856, 0.0894, 0.7195], ["Al", "4b", 0.1887, 0.1828, 0.5483], ["Al", "4b", 0.2261, 0.409, 0.9939], ["Al", "4b", 0.2774, 0.0897, 0.3556], ["Al", "4b", 0.4985, 0.3183, 0.1717]], "relaxed_in": "r²SCAN", "starting_structure": "a calculated one from the Open Quantum Materials Database"}, "values": {"filled_shells": {"Co 3d": {"electrons_per_atom": 8.2, "centre_eV": -1.48, "lower_mark_eV": -2.6, "upper_mark_eV": -0.5}, "Al 3p": {"electrons_per_atom": 3.1, "centre_eV": -3.17, "lower_mark_eV": -6.4, "upper_mark_eV": -0.8}}, "states_at_the_fermi_level_per_eV_per_atom": 0.34, "mean_states_per_eV_per_atom_in_ranges_from_the_fermi_level": {"−1.5 to 0 eV": 0.42, "−0.3 to 0 eV": 0.33, "0 to 0.3 eV": 0.38, "0 to 1.5 eV": 0.41}, "shares_at_the_fermi_level_percent": {"Al 3p": 33, "Co 3d": 11, "the rest": 56}, "states_at_the_fermi_level_per_eV_per_atom_of_its_element": {"Co 3d": 1.09, "Al 3p": 0.3}}, "ground_state": {"method": "r²SCAN", "program": "our DFT code", "energy_above_hull_meV_per_atom": 46, "magnetic_order": "antiferromagnetic"}, "notes_on_the_results": {"notes": ["Within 1.5 eV of the Fermi level the density of states, per eV and atom and averaged over about 0.1 eV, is highest (0.51) at −1.05 eV. Within 1.5 eV of the Fermi level it is lowest (0.32) at −0.15 eV.", "The rest of the states lies in shells that aren't named, such as most elements' outer s, or in no orbital, as between the atoms. At the Fermi level it is so large that the named shells are a poor description. Most metals' empty p shells aren't projected on, so their neighbours' counts and shares take in part of that weight."]}, "run_times": {"this_property": ["Our DFT code, r²SCAN single point with density of states (58 atoms, 4×4×4 k-mesh, 7×7×7 k-mesh for the density of states, spin-polarised): 29 min on 16 vCPUs (Intel Xeon)."]}}